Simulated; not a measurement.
{"formula": "Na4Al3Ge3O12Br", "space_group": "P-43n", "property": "dielectric response", "method": {"name": "r²SCAN perturbation theory, at 0 K", "program": "dft", "known_error": "In our tests against measurements, in r²SCAN, electronic permittivities of main-group and closed-shell compounds were typically 4% too high (65 crystals), and static ones under 20 were 4% off (85, mostly measured at room temperature)."}, "notes": ["The indices and the reflectance, at normal incidence, hold well below the gap and above the vibrations, and the polarisability is by Clausius and Mossotti's relation.", "Tensors have x along a and y in the plane of a and b, and a Born tensor is that of the atom at its site's listed position, with a row for each direction of the field.", "The listed frequencies are harmonic, at Γ and transverse, with each degenerate set given once. Stability away from Γ wasn't calculated.", "The static permittivity is for a cell that keeps its shape, so it leaves out any part from a piezoelectric strain.", "The remaining notes are on the crystal's structure and ground state.", "The gap in r²SCAN is typically 20 to 30% too narrow, by our tests."], "values": {"static_permittivity": 5.11, "electronic_permittivity": 2.38, "ionic_permittivity": 2.74, "refractive_index": 1.54, "principal_refractive_indices": [1.541, 1.541, 1.541], "birefringence": 0.0, "reflectance_below_the_gap": 0.045, "electronic_polarisability_Å3_per_formula_unit": 28.2, "static_permittivity_tensor": [[5.11, 0, 0], [0, 5.11, 0], [0, 0, 5.11]], "electronic_permittivity_tensor": [[2.38, 0, 0], [0, 2.38, 0], [0, 0, 2.38]], "born_charges_e": [{"site": "Na", "mean": 1.04, "tensor": [[1.04, -0.02, 0.01], [0.01, 1.04, -0.02], [-0.02, 0.01, 1.04]]}, {"site": "Al", "mean": 2.64, "tensor": [[2.93, 0, 0], [0, 2.49, 0.36], [0, -0.36, 2.49]]}, {"site": "Ge", "mean": 3.06, "tensor": [[3.28, 0, 0], [0, 2.94, -0.19], [0, 0.19, 2.94]]}, {"site": "O", "mean": -1.69, "tensor": [[-1.3, 0.07, 0.05], [0.06, -1.93, -0.7], [-0.07, -0.67, -1.84]]}, {"site": "Br", "mean": -0.98}], "infrared_active_frequencies_cm-1": [69, 99, 104, 143, 175, 194, 214, 264, 289, 348, 356, 381, 580, 611, 634, 847, 849, 863], "permittivity_that_each_adds": [0.32, 0.14, 0.32, 0.02, 0.06, 0.3, 0.17, 0.09, 0.14, 0.39, 0.02, 0.14, 0.0, 0.14, 0.07, 0.0, 0.42, 0.0], "other_optical_frequencies_cm-1": [55, 84, 106, 127, 147, 155, 170, 175, 176, 181, 197, 208, 221, 227, 248, 251, 252, 311, 313, 328, 349, 425, 449, 456, 471, 489, 543, 571, 599, 636, 827, 863, 906, 907, 918, 940, 955], "highest_polar_longitudinal_frequency_cm-1": 932}, "structure": {"cell": {"a": 9.091}, "sites": [["Na", "8e", 0.1807, 0.1807, 0.1807], ["Al", "6c", 0.25, 0.5, 0], ["Ge", "6d", 0.25, 0, 0.5], ["O", "24i", 0.0704, 0.3559, 0.6447], ["Br", "2a", 0, 0, 0]], "relaxed_in": "r²SCAN", "starting_structure": "a measured one from the Crystallography Open Database"}, "ground_state": {"method": "r²SCAN", "program": "dft", "energy_above_hull_meV_per_atom": 0, "magnetic_order": "none"}, "notes_on_the_results": {"notes": ["Of the 2.74 that the ions add to the mean permittivity, 0.42 comes from the vibration at 849 cm⁻¹ (kinetic energy 82% O and 12% Al), 0.39 from that at 348 cm⁻¹ (55% O, 23% Al and 20% Ge) and 0.32 from that at 69 cm⁻¹ (75% Br). The polar vibrations' mean frequency, weighted by what each adds and taken over inverse squares, is 143 cm⁻¹.", "The lowest optical vibration's kinetic energy is 80% Br and 16% Na, and the highest one's 82% O and 17% Al."]}, "run_times": {"this_property": ["r²SCAN DFPT Γ-point phonons, permittivity and Born charges with their ground state (46 atoms, 3×3×3 k-mesh, further k-points of its own for the field's response): 4.3 min on 16 vCPUs (Intel Xeon)."]}}